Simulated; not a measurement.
{"formula": "CoGa2IO8", "space_group": "Cmmm", "property": "spin–orbit splittings at the band edges", "method": {"name": "r²SCAN with spin–orbit coupling", "program": "dft", "known_error": "In our tests on 11 semiconductors with no atom heavier than tellurium, r²SCAN's split-off energies were typically 5% under the measured ones (in Carrier and Wei, arXiv:cond-mat/0403409), while its gaps are usually too narrow, and its spin splittings have had only one test against measurement (Sakano et al., arXiv:1205.3005)."}, "notes": ["The bands, and so the gap, were made self-consistent with spin–orbit coupling, with no atom moved.", "The crystal has an inversion, which with time reversal keeps every level twofold, so no band's spins are split.", "Coordinates of k are in the reciprocal axes of the conventional cell."], "caution": "The crystal's structure or ground state is in some doubt; see the notes after the results.", "structure": {"cell": {"a": 6.276, "b": 6.661, "c": 5.843}, "sites": [["Co", "2a", 0, 0, 0], ["Ga", "4l", 0, 0.5, 0.2355], ["I", "2d", 0, 0, 0.5], ["O", "4g", 0.2993, 0, 0], ["O", "4h", 0.3049, 0, 0.5], ["O", "8n", 0, 0.1846, 0.2542]], "relaxed_in": "r²SCAN", "starting_structure": "a calculated one from the Alexandria database"}, "values": {"r²SCAN_gap_without_the_coupling_eV": 0.73, "r²SCAN_gap_with_the_coupling_eV": 0.74, "valence_top_at": "near k = (0, 1, 0.42)", "conduction_bottom_at": "Γ", "valence_spin_splitting_meV": 0, "valence_spin_splitting_coefficient_α_eV_Å": 0, "conduction_spin_splitting_meV": 0, "conduction_spin_splitting_coefficient_α_eV_Å": 0}, "ground_state": {"method": "r²SCAN", "program": "dft", "energy_above_hull_meV_per_atom": 37, "magnetic_order": "none", "kind_of_order_is_decided_in_this_method": false}, "notes_on_the_results": {"notes": ["Without the coupling, neither edge is a threefold level that lies clear of the other bands, so no split-off energy is given.", "The remaining notes are on the crystal's structure and ground state.", "A rougher run with a net moment of 2 μB held in the primitive cell lay 23 meV per atom lower, so a state with moments probably lies lower.", "At its size, the gap in r²SCAN is typically 20 to 40% too narrow, by our tests, and can be under half the real one."]}, "run_times": {"this_property": ["r²SCAN+SOC single point with band energies (12 atoms, 128 k-points, with a search for the band edges over many further k-points): 12 s on 16 vCPUs (AMD EPYC)."]}}